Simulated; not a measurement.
{"formula": "Cs2BaCd2S4", "space_group": "C2/m", "property": "effective masses", "method": {"name": "r²SCAN+rVV10 without spin–orbit coupling or phonons, as the bare bands' conductivity masses, averaged over each edge's carriers at 300 K", "program": "The DFT code and BoltzTraP2 26.3.1", "known_error": "In our tests against HSE06 with spin–orbit coupling, r²SCAN's mean masses were 8% off for the electrons of 12 semiconductors and 13% off for the holes of nine, which were mostly too light."}, "notes": ["A carrier's mass is the harmonic mean over directions.", "The distance to the next band is the least at one k-point, among the states within 0.1 eV of the edge.", "Coordinates of k are in the reciprocal axes of the conventional cell.", "The remaining notes are on the crystal's structure and ground state.", "The gap in r²SCAN+rVV10 is typically 20 to 30% too narrow, by our tests."], "values": {"electron_mass_mₑ": 0.33, "electron_masses_by_direction_mₑ": {"along b": 0.27, "at 8° from the normal to the bc plane": 0.33, "at 8° from c": 0.41}, "electron_density_of_states_mass_mₑ": 0.32, "effective_density_of_conduction_states_at_300_K_per_cm3": 4.6e+18, "conduction_bottom_at": "Γ", "distance_to_the_next_conduction_band_eV": 0.81, "hole_mass_mₑ": 1.9, "hole_masses_by_direction_mₑ": {"along c": 1.2, "along b": 1.5, "normal to the bc plane": 22}, "hole_density_of_states_mass_mₑ": 5.5, "effective_density_of_valence_states_at_300_K_per_cm3": 3.2e+20, "valence_top_at": "near k = (0.08, 0.13, 0)", "distance_to_the_next_valence_band_eV": 0.0}, "structure": {"cell": {"a": 16.767, "b": 4.356, "c": 8.27, "beta": 110.31}, "sites": [["Cs", "4i", 0.1266, 0, 0.542], ["Ba", "2a", 0, 0, 0], ["Cd", "4i", 0.3283, 0, 0.0274], ["S", "4i", 0.2075, 0, 0.1626], ["S", "4i", 0.4733, 0, 0.244]], "relaxed_in": "r²SCAN+rVV10", "starting_structure": "a calculated one from the Alexandria database"}, "ground_state": {"method": "r²SCAN+rVV10", "program": "dft", "energy_above_hull_meV_per_atom": 11, "magnetic_order": "none"}, "run_times": {"this_property": ["r²SCAN+rVV10 single point with band energies, 6 runs (9 atoms, 36 k-points): from 8 s (bands at 58 k-points) to 20 s (bands at 320 k-points) on 16 vCPUs (Intel Xeon), summing to 85 s.", "r²SCAN+rVV10 single point with band energies (9 atoms, 36 k-points, bands at 1 k-point): 11 s on 4 vCPUs (Intel Xeon).", "BoltzTraP2, band interpolation and Boltzmann transport (9 atoms, 4 bands, 704 irreducible k-points): 25 s on 4 vCPUs (AMD EPYC).", "Together these used 25 vCPU-minutes."]}}